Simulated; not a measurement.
{"formula": "ScZr2Rh4Zn", "space_group": "R-3m", "property": "relaxed structure and formation energy", "method": {"name": "r²SCAN", "program": "dft", "known_error": "On alloys and other crystals with few anions or none in our tests, it missed measured formation enthalpies by 0.05 eV per atom and volumes by 1.5% on average. Its competing phases and elements may have used any of our builds. Put on one zero, their energies agreed within 0.13 meV per atom in nine of ten, but about one magnetic run in fifty ended in another state."}, "notes": ["A learned potential took the relaxation's first steps, and DFT finished it. No distortion of lower symmetry was looked for, except any that an order of spins or orbitals brings, so the crystal may be unstable against one.", "The hull is built from a list of measured and predicted phases of these elements, in the same method. Most of those were relaxed by a learned potential and then loosely by DFT, which in a few left the potential's cell as it was.", "In our tests the cohesive energies of 22 transition metals missed by 0.4 eV per atom on average, and a compound carries its elements' errors in proportion.", "The states at the Fermi level are averaged over about 0.1 eV.", "A label such as Rh1 counts that element's sites, in the structure's order.", "Our list of phases has no other structure of this formula, so none was compared."], "caution": "Some of these results are doubtful; see the notes after them.", "structure": {"cell": {"a": 4.511, "c": 22.163}, "sites": [["Sc", "3a", 0, 0, 0], ["Zr", "6c", 0, 0, 0.2447], ["Rh", "6c", 0, 0, 0.123], ["Rh", "6c", 0, 0, 0.3742], ["Zn", "3b", 0, 0, 0.5]], "relaxed_in": "r²SCAN", "before_relaxation": {"source": "a calculated one from the Alexandria database", "space_group": "R-3m", "cell": {"a": 4.55, "c": 22.294}, "sites": [["Sc", "3a", 0, 0, 0], ["Zr", "6c", 0, 0, 0.2448], ["Rh", "6c", 0, 0, 0.1224], ["Rh", "6c", 0, 0, 0.3739], ["Zn", "3b", 0, 0, 0.5]]}}, "values": {"formation_energy_eV_per_atom": -0.887, "energy_above_hull_meV_per_atom": 24, "cohesive_energy_eV_per_atom": 5.72, "band_gap_eV": 0.0, "states_at_fermi_level_per_eV_per_atom": 0.6, "unenhanced_sommerfeld_coefficient_mJ_per_K2_per_mol_of_atoms": 1.42, "density_g_per_cm3": 8.99, "volume_Å3_per_atom": 16.27, "magnetic_order": "none", "dimensions_of_bonding": 3, "is_polar": false, "nearest_neighbours_Å": {"Zr–Rh": 2.7, "Sc–Rh": 2.72, "Rh–Zn": 2.78}, "neighbours": {"Sc": "8 Rh (2 at 2.72 and 6 at 2.76 Å) and 6 Zr at 3.26 Å", "Zr": "8 Rh at 2.70 to 2.87 Å, 3 Zn at 3.13 Å and 3 Sc at 3.26 Å", "Rh1": "4 Zr (1 at 2.70 and 3 at 2.71 Å), 1 Sc at 2.72 Å, 3 Zn at 2.78 Å and 6 Rh (3 at 3.18 and 3 at 3.25 Å)", "Rh2": "3 Sc at 2.76 Å, 1 Zn at 2.79 Å, 4 Zr (3 at 2.81 and 1 at 2.87 Å) and 6 Rh (3 at 3.17 and 3 at 3.18 Å)", "Zn": "8 Rh (6 at 2.78 and 2 at 2.79 Å) and 6 Zr at 3.13 Å"}, "lowest_mixture_of_other_formulas": [{"formula": "ZrRh2Zn", "space_group": "Fm-3m", "share_of_atoms": 0.5, "formation_energy_eV_per_atom": -0.848, "structure_is_from": "the Materials Project"}, {"formula": "ScRh", "space_group": "Pm-3m", "share_of_atoms": 0.25, "formation_energy_eV_per_atom": -1.075, "structure_is_from": "the Materials Project"}, {"formula": "ZrRh", "space_group": "Pnma", "share_of_atoms": 0.25, "formation_energy_eV_per_atom": -0.871, "structure_is_from": "the Materials Project"}], "energy_above_that_mixture_meV_per_atom": 24}, "notes_on_the_results": {"notes": ["In a separate calculation of its elastic constants at 0 K, a strain lowered the structure's energy, so it came out mechanically unstable. These values are for it undistorted.", "The formation energy is relative to hcp Sc (ferromagnetic in r²SCAN, unlike the real metal; the moments lower that metal by about 40 meV per Sc atom), ω-Zr (lower in r²SCAN than its usual form), fcc Rh and hcp Zn.", "No lower state came from starting with parallel or opposed spins."]}, "run_times": {"relaxation_and_ground_state": ["The learned potential PET-MAD, first guess at the structure, which DFT may not use (8 atoms): 10 s on 4 vCPUs (Intel Xeon).", "r²SCAN single point, 11 runs: from 6 s (8 atoms, 256 k-points, light settings) to 32 s (16 atoms, 128 k-points, spin-polarised, light settings) on 4 vCPUs, summing to 2.8 min.", "r²SCAN relaxation (8 atoms, 256 k-points, 5 steps): 13 s on 4 vCPUs (AMD EPYC).", "r²SCAN relaxation (8 atoms, 864 k-points, 4 steps): 7 s on 16 vCPUs (AMD EPYC).", "r²SCAN single point with band energies (8 atoms, 392 k-points, bands at 180 k-points): 9 s on 16 vCPUs (Intel Xeon).", "Together these used 17 vCPU-minutes."]}}